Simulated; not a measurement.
{"formula": "Ta2O5", "space_group": "C2/m", "property": "Seebeck coefficient against doping and temperature", "of": {"carriers": "electrons"}, "method": {"name": "Boltzmann equation at a constant relaxation time, on HSE06's bands with spin–orbit coupling, as our own script fitted them to its levels and r²SCAN's", "program": "The DFT code and BoltzTraP2 26.3.1"}, "notes": ["BoltzTraP2 interpolated the bands from 473 k-points that symmetry leaves distinct, and misses further points near the edges by about 1 meV.", "Each mass is that of one parabolic band with as many electrons and the same conductivity or Seebeck coefficient.", "The values without an axis are for grains of all orientations side by side. In so low a symmetry the axes are the conductivity's principal ones, which are found anew at each doping and temperature.", "While one sign of carrier conducts, the coefficient depends on how the relaxation time changes with energy, and not on its length. The second set of values has scattering in proportion to the density of states, which in doped crystals missed measurements by more, nearly always falling short, and sometimes had the wrong sign.", "Doping only moves the Fermi level in the static crystal's bands, which is crude at 10²¹ per cm³. Phonon drag and polarons are left out, and whether the crystal can be so doped or so heated isn't calculated.", "The remaining notes are on the crystal's structure and ground state.", "The gap in r²SCAN is typically 20 to 30% too narrow, by our tests."], "caution": "Some of these results are doubtful; see the notes after them.", "values": {"net_doping_per_cm3": [1e+18, 1e+19, 1e+20, 1e+21], "seebeck_coefficient_microvolt_per_K": {"300 K": [-453, -260, -105, -46], "600 K": [-571, -376, -201, -91], "900 K": [-653, -456, -270, -126]}, "seebeck_coefficient_with_scattering_by_density_of_states_microvolt_per_K": {"300 K": [-396, -206, -51, -23], "600 K": [-486, -290, -109, -36], "900 K": [-549, -352, -165, -57]}, "seebeck_coefficient_by_axis_microvolt_per_K": {"best conducting": {"300 K": [-457, -264, -112, -53], "600 K": [-587, -391, -218, -100], "900 K": [-673, -476, -288, -135]}, "second": {"300 K": [-449, -255, -93, -10], "600 K": [-540, -344, -160, -42], "900 K": [-601, -404, -215, -82]}, "third": {"300 K": [-448, -255, -106, -59], "600 K": [-589, -395, -227, -99], "900 K": [-676, -479, -292, -120]}}, "conductivity_over_relaxation_time_1e18_per_ohm_m_s": {"300 K": [0.057, 0.57, 5.5, 40], "600 K": [0.052, 0.52, 5.0, 39], "900 K": [0.047, 0.46, 4.5, 38]}, "conductivity_over_relaxation_time_by_axis_1e18_per_ohm_m_s": {"best conducting": {"300 K": [0.099, 0.99, 9.8, 91], "600 K": [0.097, 0.97, 9.6, 90], "900 K": [0.094, 0.94, 9.3, 88]}, "second": {"300 K": [0.065, 0.64, 5.8, 19], "600 K": [0.052, 0.52, 4.5, 18], "900 K": [0.038, 0.38, 3.4, 17]}, "third": {"300 K": [0.0085, 0.084, 0.75, 8.9], "600 K": [0.008, 0.079, 0.78, 8.5], "900 K": [0.0079, 0.079, 0.79, 7.8]}}, "fermi_level_above_the_conduction_band_bottom_eV": {"300 K": [-0.07, 0.0, 0.1, 0.3], "600 K": [-0.2, -0.08, 0.06, 0.29], "900 K": [-0.37, -0.19, 0.0, 0.27]}, "conductivity_mass_in_electron_masses": {"300 K": [0.49, 0.49, 0.52, 0.71], "600 K": [0.54, 0.54, 0.57, 0.72], "900 K": [0.61, 0.61, 0.63, 0.75]}, "seebeck_mass_in_electron_masses": {"300 K": [0.73, 0.74, 0.82, 1.6], "600 K": [0.92, 0.93, 1.0, 1.6], "900 K": [1.2, 1.2, 1.2, 1.6]}, "highest_power_factor_over_relaxation_time_1e10_W_per_m_K2_s": {"300 K": 9.6, "600 K": 32, "900 K": 59}, "doping_at_that_power_factor_per_cm3": {"300 K": 5e+20, "600 K": 1e+21, "900 K": 1e+21}, "seebeck_coefficient_at_that_power_factor_microvolt_per_K": {"300 K": -64, "600 K": -91, "900 K": -126}, "with_a_coefficient_of_at_least_100_microvolt_per_K": {"highest_power_factor_over_relaxation_time_1e10_W_per_m_K2_s": {"300 K": 6.1, "600 K": 32}, "doping_at_that_power_factor_per_cm3": {"300 K": 1e+20, "600 K": 8e+20}, "seebeck_coefficient_at_that_power_factor_microvolt_per_K": {"300 K": -100, "600 K": -100}}, "gap_of_these_bands_eV": 3.8}, "structure": {"cell": {"a": 12.996, "b": 3.836, "c": 3.879, "beta": 90.36}, "sites": [["Ta", "4i", 0.1459, 0, 0.0296], ["O", "2a", 0, 0, 0], ["O", "4i", 0.1491, 0, 0.5081], ["O", "4i", 0.3148, 0, 0.9983]], "relaxed_in": "r²SCAN", "starting_structure": "a calculated one from the Open Quantum Materials Database"}, "ground_state": {"method": "r²SCAN", "program": "dft", "energy_above_hull_meV_per_atom": 14, "magnetic_order": "none"}, "notes_on_the_results": {"notes": ["The bands are r²SCAN's, corrected by a fit to HSE06's own levels at 69 k-points. Near the edges the fit misses a point that is left out of it by about 2 meV, on average.", "The bands have a gap of 3.80 eV, against a gap of 2.81 eV in r²SCAN with spin–orbit coupling.", "Within 0.3 eV of their bottom, the conduction bands have minima at the zone-boundary point k = (1, 0, 0) (one valley) and at a point near k = (0.99, 0.24, 0) (2 valleys, 0.17 eV higher). Here k is in the reciprocal axes of the conventional cell. Valleys with a barrier of under 15 meV between them count as one.", "The highest power factor is sought among the dopings of 10¹⁷ to 10²¹ per cm³ that give the coefficient the carriers' own sign, and leave the Fermi level within 0.5 eV of the gap. At 600 and 900 K it is still rising at one of those limits. At 300 and 600 K its coefficient is under 100 μV/K in size, so the carriers' own conduction of heat would leave a poor thermoelectric.", "The remaining notes are on the crystal's structure and ground state.", "The crystal lies 14 meV per atom above another structure of this formula, one built by analogy with a form of Nb₂O₅, in space group C2/c."], "on_the_method": {"known_error": "In our only tests with gaps over 1 eV in r²SCAN, on three oxides and TiCoSb, whose gaps reach 2.2 eV, it fell short of all 14 measured coefficients, typically by a third."}}, "run_times": {"this_property": ["r²SCAN+SOC single point with band energies, 5 runs (7 atoms, 100 k-points): from 6 s (bands at 21 k-points) to 11 s (bands at 138 k-points) on 16 vCPUs (AMD EPYC), summing to 48 s.", "Gaussian-process model of a hybrid's correction to the bands, 3 runs: 1 to 2 s each on 4 vCPUs (Intel Xeon), summing to 5 s.", "HSE06+SOC single point with band energies, 2 runs (7 atoms, 60 k-points, light settings): 36 s (bands at 20 k-points) and 43 s (bands at 28 k-points) on 16 vCPUs (AMD EPYC).", "BoltzTraP2, band interpolation and Boltzmann transport (7 atoms, 8 bands, 473 irreducible k-points): 8 s on 4 vCPUs (Intel Xeon).", "BoltzTraP2, band interpolation and search for valleys (7 atoms, 8 bands, 473 irreducible k-points): 5 s on 4 vCPUs (Intel Xeon).", "Together these used 35 vCPU-minutes."]}}